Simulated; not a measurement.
{"title": "As(CH₃)₃(g) → As(CH₃)₂* + CH₃*, at two bonded surface atoms (bare Ga and bare Sb) on GaSb(110)", "sort": "dissociative adsorption", "process": "epitaxy on GaSb from the vapour, or its doping, pretreatment or contamination", "equation": "As(CH₃)₃(g) → As(CH₃)₂* + CH₃*", "surface": "GaSb(110): unreconstructed, and the face of cleavage rather than the usual one of growth. It is clean. The site is two bonded surface atoms (Ga and Sb), which are bare. In the equation, * marks a group on the surface.", "molecules": ["trimethylarsine"], "series": [{"series": "dissociative adsorption, as the reaction changes (crystal: GaSb; face: (110); cover of the other sites: none; at two bonded surface atoms (bare Ga and bare Sb))", "what_changes": "the reaction", "here": "As(CH₃)₃(g) → As(CH₃)₂* + CH₃*"}, {"series": "dissociative adsorption, as the crystal changes (reaction: As(CH₃)₃(g) → As(CH₃)₂* + CH₃*; face: (110); cover of the other sites: none; site: two bonded surface atoms)", "what_changes": "the crystal", "here": "GaSb, at two bonded surface atoms (bare Ga and bare Sb)"}], "method": {"slab": "The slab has 5 atomic layers, and was built at the bulk's r²SCAN+rVV10 lattice constants. Its lowest layer is held, as is the underside's ending of H. The top's reconstruction and cover were chosen, and weren't tested against others. For this record DFT relaxed all but the 24 held atoms of the slab's 72 (Ga₃₀Sb₃₀H₁₂), in a periodic cell of 12.95 by 12.21 Å at 90° (1.58 nm²) that is 27.5 Å high.", "dft": "Plane-wave PAW DFT in our DFT code, with a cutoff of 510 eV (around which the plane waves fade out), a 2×2 mesh of k-points shifted from Γ by 0.5 and 0.5 of a step, Gaussian smearing of 0.02 eV and a dipole correction. Each gas is one molecule in a box, at the same cutoff. Structures were converged on r²SCAN+rVV10's own forces, to 0.03 eV/Å unless a doubt says otherwise, by our optimiser, in which a learned potential only chooses the next point. Each energy is then a single point with a search for lower electronic states, magnetic ones included. The values in HSE06-D3(BJ), rev-vdW-DF2 and RPBE are such single points on r²SCAN+rVV10's structures, and not those methods' own minima or saddles. RPBE has no dispersion term, so can put a state that dispersion binds, as it does a large adsorbed molecule, far too high.", "search": "Paths were searched with the potential PET-MAD (PET-MAD-S 1.6, learned from r²SCAN without spin), with D3(BJ) added. From 2 choices of reacting atoms it relaxed 100 poses with the bonds half made, tried to climb from 19 of them to saddles, and drove the bonds from 10 other starts, and found 19 paths, repeats included. The choices were of these sorts: As(CH₃)₂ goes to the Ga atom and CH₃ to the Sb atom; As(CH₃)₂ goes to the Sb atom and CH₃ to the Ga atom. 3 of the lowest paths were then tried in DFT. The record gives one that runs downhill from the gas if there is one, and otherwise the lowest, preferring those without side reactions. Each saddle has a negative curvature in DFT, and was followed down on both sides. A lower path, or another reaction altogether, may exist. Any barrier between the gas and the path's start wasn't searched for in DFT.", "zero_point_terms": "They are harmonic, from the vibrations of 19 atoms at and around the reacting bonds, with all the others held. Each is for r²SCAN+rVV10's own states, and needn't suit a method whose value is between others.", "warnings": "The optimiser's points go through the program's interface for dynamics, which can warn of a trajectory's energy whenever the search jumps to an unrelated structure. A real change of electronic state at a given structure shows against its single point, and is then listed as a doubt."}, "known_errors": ["This sort of step missed our check against measurements. Against 3 measured activation energies of hydrides' and HCl's sticking on Si(001) and Ge(001), with zero-point terms added and the lowest of our mechanisms for each, r²SCAN+rVV10 was off by 0.33 eV on average (98% of their mean size), and too low in each. On the same structures the error was 0.26 eV (77%) in HSE06-D3(BJ), 0.21 eV (62%) in rev-vdW-DF2, 0.19 eV (57%) in RPBE. An apparent activation energy of sticking is only a rough measure of the saddle's energy from the gas.", "In 94 random steps of this kind, a second search with two to four times the tries found a path more than 0.1 eV lower, or one with no barrier, in 6, where barriers averaged 1.0 eV. Six slower ones hadn't ended, and neither search can find a mechanism that wasn't among its routes.", "On our structures, mostly of non-metals, VASP's single points repeated 133 of r²SCAN+rVV10's barriers to 0.008 eV on average (1% of their mean size), and 159 reaction energies to 0.012 eV (1%). A finer k-mesh moved such values by under 0.01 eV on average (under 1%), and by 0.17 eV at most.", "Energies are electronic ones, extrapolated to no smearing, with no zero-point, thermal or entropy terms and no spin–orbit coupling. They hold for this slab and coverage, and the slab's size wasn't varied for this case."], "doubts": ["Some of these results are doubtful; see the notes after them."], "reacting_bonds": {"site_and_mechanism": "As(CH₃)₂ goes to the Sb atom and CH₃ to the Ga atom", "bonds_to_form": ["As73–Sb4", "C74–Ga8"], "bonds_to_break": ["As73–C74"]}, "outcome": "One saddle was found on the path.", "values": [{"quantity": "barrier", "definition": "The energy of the saddle less that of the path's start.", "eV": {"r²SCAN+rVV10": 2.34, "HSE06-D3(BJ)": 2.56, "rev-vdW-DF2": 2.06, "RPBE": 2.17}, "agreement": "The slab's 3 methods with dispersion span 0.50 eV, or 21% of r²SCAN+rVV10's value.", "zero_point_term_to_add_eV": {"r²SCAN+rVV10": -0.07}}, {"quantity": "saddle's energy from the gas", "definition": "The energy of the saddle less that of the reactants apart. It's negative where the saddle lies below the gas's level.", "eV": {"r²SCAN+rVV10": 1.22, "HSE06-D3(BJ)": 1.18, "rev-vdW-DF2": 1.19, "RPBE": 2.05}, "agreement": "The slab's 3 methods with dispersion agree on the sign, and span 0.04 eV, or 3% of r²SCAN+rVV10's value. RPBE, without dispersion, has the same sign as r²SCAN+rVV10.", "zero_point_term_to_add_eV": {"r²SCAN+rVV10": -0.01}}, {"quantity": "reverse barrier, with further reactions", "definition": "The energy of the saddle less that of the path's end. It isn't that of the equation as written, since other bonds have changed too (in the path's end, Ga8–As73 formed).", "eV": {"r²SCAN+rVV10": 0.01, "HSE06-D3(BJ)": -0.01, "rev-vdW-DF2": 0.03, "RPBE": 0.03}, "agreement": "The slab's 3 methods with dispersion lie on both sides of zero, and span 0.04 eV.", "zero_point_term_to_add_eV": {"r²SCAN+rVV10": -0.01}}, {"quantity": "adsorption energy", "definition": "The energy of the path's start less that of the reactants apart. It's negative where the gas binds, before it reacts. Only places near the reacting sites were searched.", "eV": {"r²SCAN+rVV10": -1.13, "HSE06-D3(BJ)": -1.38, "rev-vdW-DF2": -0.87, "RPBE": -0.12}, "agreement": "The slab's 3 methods with dispersion agree on the sign, and span 0.51 eV, or 45% of r²SCAN+rVV10's value. RPBE, without dispersion, has the same sign as r²SCAN+rVV10.", "zero_point_term_to_add_eV": {"r²SCAN+rVV10": 0.05}}, {"quantity": "reaction energy, with further reactions", "definition": "The energy of the path's end less that of the reactants apart. It's negative where the step releases energy. The product is the minimum in which this path ends, and may not be the lowest. It isn't that of the equation as written, since other bonds have changed too (in the path's end, Ga8–As73 formed).", "eV": {"r²SCAN+rVV10": 1.21, "HSE06-D3(BJ)": 1.19, "rev-vdW-DF2": 1.16, "RPBE": 2.02}, "agreement": "The slab's 3 methods with dispersion agree on the sign, and span 0.05 eV, or 4% of r²SCAN+rVV10's value. RPBE, without dispersion, has the same sign as r²SCAN+rVV10.", "zero_point_term_to_add_eV": {"r²SCAN+rVV10": -0.01}}, {"quantity": "reaction energy to the lowest product found", "definition": "The same equation's energy, to the lowest product of a separate search over sites and conformers, which a learned potential proposed and DFT relaxed. No path to that product was calculated. This case's series take this value. Its route or site, before it relaxed: As(CH₃)₂ goes to the Sb atom and CH₃ to the Ga atom. In it Sb4 is bonded to Ga7, Ga16, As73 and Ga8; Ga8 is bonded to C74, Sb5, Sb20 and Sb4; As73 is bonded to C82, C78 and Sb4; C74 is bonded to H75, H76, H77 and Ga8.", "eV": {"r²SCAN+rVV10": -1.02, "HSE06-D3(BJ)": -1.32, "rev-vdW-DF2": -0.85, "RPBE": -0.03}, "agreement": "The slab's 3 methods with dispersion agree on the sign, and span 0.47 eV, or 46% of r²SCAN+rVV10's value."}], "rate_constants": {"about": "log₁₀ of rates in s⁻¹ over one saddle at one site, by harmonic transition-state theory. Each takes its method's energies, and r²SCAN+rVV10's quantum vibrations of the atoms that the zero-point terms cover, with those under 50 cm⁻¹ raised to that. The spread is that of the methods with dispersion. It isn't the whole error, since tunnelling, other paths, anharmonic motion and the other atoms' entropy are left out. None is given where a barrier is too low for the theory, or from a molecule that the method binds by under 3kT. They haven't been checked against measurements, and aren't rates of growth or etching.", "tables": [{"of": "From the gas over the saddle. It's for a free site and an ideal gas at 1 Torr, and holds while adsorbed molecules mostly desorb again. None is given where they would mostly fill the site.", "rates": [{"celsius": 400, "log10_per_second": {"r²SCAN+rVV10": -8.5, "HSE06-D3(BJ)": -8.3, "rev-vdW-DF2": -8.3, "RPBE": -14.7}, "spread_in_decades": 0.2}, {"celsius": 550, "log10_per_second": {"r²SCAN+rVV10": -6.7, "HSE06-D3(BJ)": -6.5, "rev-vdW-DF2": -6.5, "RPBE": -11.8}, "spread_in_decades": 0.2}, {"celsius": 700, "log10_per_second": {"r²SCAN+rVV10": -5.4, "HSE06-D3(BJ)": -5.3, "rev-vdW-DF2": -5.3, "RPBE": -9.7}, "spread_in_decades": 0.1}]}, {"of": "From the path's start over the saddle. The molecule can desorb instead, so this doesn't rank gases by how readily they react.", "rates": [{"celsius": 400, "log10_per_second": {"r²SCAN+rVV10": -4.4, "HSE06-D3(BJ)": -6.0, "rev-vdW-DF2": -2.2, "RPBE": null}, "spread_in_decades": 3.8}, {"celsius": 550, "log10_per_second": {"r²SCAN+rVV10": -1.2, "HSE06-D3(BJ)": -2.6, "rev-vdW-DF2": 0.5, "RPBE": null}, "spread_in_decades": 3.1}, {"celsius": 700, "log10_per_second": {"r²SCAN+rVV10": 0.9, "HSE06-D3(BJ)": -0.2, "rev-vdW-DF2": 2.4, "RPBE": null}, "spread_in_decades": 2.6}]}]}, "states": {"about": "All of these are r²SCAN+rVV10's, unless a key names another method. An atom's number is its place in the cell, and a bonded neighbour is any atom within about 1.3 times the sum of the covalent radii, which at a saddle can be a mere contact. Energies count from the surface before the step, with any arriving gas far away. An imaginary wavenumber is from DFT's curvature along a direction that the optimiser's model gave, so its size is a lower limit. A slab's gap and edges are those of the whole thin slab at its k-points, surface states and underside included, so they aren't the material's own. Those points omit Γ, so they can overstate even the slab's gap, and serve only to compare states. Where a molecule has no bound empty level, its LUMO is a state of its box. The dipole is the whole cell's, and is positive where its positive end is on top.", "in_order": [{"state": "the surface before the step", "is": "a minimum", "bonded_neighbours_Å": {"Sb4": "Ga7 2.63, Ga8 2.63, Ga16 2.67", "Ga8": "Sb20 2.61, Sb5 2.63, Sb4 2.63"}, "bader_charges_e": {"Sb4": -0.29, "Ga8": 0.33}, "gap_eV": {"r²SCAN+rVV10": 1.35, "HSE06-D3(BJ)": 1.69}, "band_edges_from_the_vacuum_eV": {"r²SCAN+rVV10": {"highest_filled": -5.06, "lowest_empty": -3.72}, "HSE06-D3(BJ)": {"highest_filled": -5.2, "lowest_empty": -3.51}}, "dipole_e_Å": 0.03}, {"state": "the arriving gas", "is": "a molecule of AsC₃H₉", "lengths_Å": {"As73–C74": 1.97}, "bonded_neighbours_Å": {"As73": "C74 1.97, C78 1.97, C82 1.97", "C74": "H75 1.09, H77 1.09, H76 1.09, As73 1.97"}, "bader_charges_e": {"As73": 0.88, "C74": -0.3}, "homo_lumo_gap_eV": {"r²SCAN+rVV10": 5.57, "HSE06-D3(BJ)": 5.7}}, {"state": "the path's start", "is": "a minimum", "energy_eV": -1.13, "lengths_Å": {"As73–Sb4": 3.71, "C74–Ga8": 4.08, "As73–C74": 1.94}, "bonded_neighbours_Å": {"Sb4": "Ga7 2.62, Ga16 2.63, Ga8 2.67", "Ga8": "As73 2.57, Sb20 2.64, Sb5 2.66, Sb4 2.67", "As73": "C74 1.94, C78 1.94, C82 1.95, Ga8 2.57", "C74": "H75 1.09, H76 1.09, H77 1.09, As73 1.94"}, "bader_charges_e": {"Sb4": -0.35, "Ga8": 0.39, "As73": 0.86, "C74": -0.32, "sum over the atoms from the gas": 0.18}, "gap_eV": {"r²SCAN+rVV10": 1.37, "HSE06-D3(BJ)": 1.72}, "dipole_e_Å": 0.69, "other_bonds_since_the_reactants": "Ga8–As73 formed"}, {"state": "the saddle", "is": "a saddle", "energy_eV": 1.22, "lengths_Å": {"As73–Sb4": 3.21, "C74–Ga8": 2.1, "As73–C74": 2.85}, "angles_deg": {"C74–As73–Sb4": 98, "As73–C74–Ga8": 66}, "imaginary_wavenumber_per_cm": 52, "bonded_neighbours_Å": {"Sb4": "Ga7 2.62, Ga16 2.64, Ga8 2.79, As73 3.21", "Ga8": "C74 2.10, Sb5 2.66, Sb20 2.72, Sb4 2.79, As73 2.77", "As73": "C82 1.96, C78 1.97, Ga8 2.77, Sb4 3.21", "C74": "H75 1.09, H77 1.09, H76 1.09, Ga8 2.10"}, "bader_charges_e": {"Sb4": -0.23, "Ga8": 0.52, "As73": 0.68, "C74": -0.35, "sum over the atoms from the gas": -0.14}, "gap_eV": {"r²SCAN+rVV10": 0.58, "HSE06-D3(BJ)": 0.87}, "dipole_e_Å": 0.54}, {"state": "the path's end", "is": "a minimum", "energy_eV": 1.21, "lengths_Å": {"As73–Sb4": 3.17, "C74–Ga8": 2.05, "As73–C74": 3.07}, "bonded_neighbours_Å": {"Sb4": "Ga7 2.62, Ga16 2.64, Ga8 2.82, As73 3.17", "Ga8": "C74 2.05, Sb5 2.68, Sb20 2.76, Sb4 2.82, As73 2.78", "As73": "C82 1.96, C78 1.97, Ga8 2.78, Sb4 3.17", "C74": "H75 1.09, H77 1.09, H76 1.09, Ga8 2.05"}, "bader_charges_e": {"Sb4": -0.18, "Ga8": 0.53, "As73": 0.62, "C74": -0.34, "sum over the atoms from the gas": -0.22}, "gap_eV": {"r²SCAN+rVV10": 0.49, "HSE06-D3(BJ)": 0.76}, "dipole_e_Å": 0.46, "other_bonds_since_the_reactants": "Ga8–As73 formed"}]}, "structures": {"about": "Positions in Å of the reacting groups and the atoms that hold them, with the vacuum along +z. The slab is periodic in its plane, so two bonded atoms may be printed a cell apart. The minima and saddles are r²SCAN+rVV10's.", "the path's start": "Sb4 2.13 4.19 16.21; Sb5 6.45 4.27 16.30; Ga7 -0.01 5.53 15.53; Ga8 4.27 5.74 15.86; Ga16 2.15 2.99 13.88; Sb20 4.31 7.52 13.91; As73 3.93 6.78 18.18; C74 4.82 8.31 18.97; H75 5.89 8.25 18.79; H76 4.43 9.22 18.52; H77 4.62 8.31 20.05; C78 4.39 5.39 19.46; H79 3.90 4.46 19.16; H80 5.47 5.24 19.46; H81 4.05 5.68 20.45; C82 2.08 7.12 18.67; H83 1.55 6.17 18.70; H84 2.05 7.60 19.65; H85 1.62 7.77 17.93", "the saddle": "Sb4 2.20 4.28 16.18; Sb5 6.50 4.15 16.30; Ga7 0.02 5.54 15.47; Ga8 4.48 5.89 16.17; Ga16 2.17 3.04 13.84; Sb20 4.27 7.46 13.96; As73 3.42 5.79 18.73; C74 5.31 7.41 17.35; H75 5.88 7.06 18.21; H76 6.01 7.75 16.58; H77 4.64 8.23 17.61; C78 4.37 6.73 20.19; H79 3.76 6.57 21.09; H80 5.35 6.30 20.34; H81 4.44 7.80 20.00; C82 1.95 7.07 18.67; H83 1.51 7.11 19.67; H84 2.31 8.06 18.40; H85 1.19 6.75 17.95", "the path's end": "Sb4 2.21 4.27 16.16; Sb5 6.49 4.11 16.30; Ga7 0.02 5.53 15.46; Ga8 4.50 5.90 16.27; Ga16 2.18 3.05 13.81; Sb20 4.27 7.44 13.99; As73 3.25 5.78 18.75; C74 5.44 7.39 17.32; H75 5.91 7.01 18.22; H76 6.20 7.68 16.60; H77 4.79 8.24 17.54; C78 4.20 6.84 20.12; H79 3.58 6.77 21.02; H80 5.18 6.41 20.32; H81 4.30 7.89 19.84; C82 1.78 7.06 18.58; H83 1.39 7.25 19.58; H84 2.15 8.00 18.16; H85 0.99 6.66 17.95"}, "notes_on_the_results": {"doubts": ["At the path's end both halves lie nearest to Ga8, for the atoms' sizes. So one hasn't wholly moved to its own site, and the way on to there wasn't calculated.", "By the path's end, Ga8–As73 formed too. The equation doesn't show that, and the energies include it.", "Another proposed path, which might be lower, came to nothing in DFT. A fragment took another site first."]}, "run_times": ["relaxations with the learned potential PET-MAD and D3(BJ) (72 atoms): 19 s on 8 vCPUs (AMD EPYC).", "search for the step's paths with the learned potential PET-MAD and D3(BJ) (85 atoms): 1,993 s on 16 vCPUs (Intel Xeon).", "r²SCAN+rVV10 relaxation in our DFT code, with the learned potential PET-MAD choosing the steps, 7 runs (72 to 85 atoms): 135 to 595 s each on 16 vCPUs (AMD EPYC, Intel Xeon).", "r²SCAN+rVV10 single point in our DFT code, with a search for lower electronic states, 10 runs (72 to 85 atoms): 186 to 822 s each on 16 vCPUs (AMD EPYC, AMD EPYC 9755, Intel Xeon).", "r²SCAN+rVV10 relaxation of a molecule in our DFT code, with the learned potential PET-MAD choosing the steps (13 atoms): 40 s on 8 vCPUs (AMD EPYC).", "r²SCAN+rVV10 single point of a molecule in our DFT code, with a search for lower electronic states (13 atoms): 23 s on 8 vCPUs (AMD EPYC).", "r²SCAN+rVV10 search for saddles and their ends in our DFT code, with the learned potential PET-MAD choosing the steps (85 atoms): 40,562 s on 16 vCPUs (Intel Xeon).", "rev-vdW-DF2 single point of a molecule in our DFT code, with a search for lower electronic states (13 atoms): 28 s on 8 vCPUs (Intel Xeon).", "RPBE single point of a molecule in our DFT code, with a search for lower electronic states (13 atoms): 28 s on 8 vCPUs (Intel Xeon).", "HSE06-D3(BJ) single point of a molecule in our DFT code, with a search for lower electronic states (13 atoms): 36 s on 8 vCPUs (Intel Xeon).", "rev-vdW-DF2 single point in our DFT code, with a search for lower electronic states, 2 runs (72 to 85 atoms): 122 to 196 s each on 16 vCPUs (AMD EPYC 9755, Intel Xeon).", "RPBE single point in our DFT code, with a search for lower electronic states, 2 runs (72 to 85 atoms): 165 to 173 s each on 16 vCPUs (AMD EPYC 9755).", "HSE06-D3(BJ) single point in our DFT code, with a search for lower electronic states (72 atoms): 30 s on one H100.", "rev-vdW-DF2 single points on 3 structures in our DFT code, with a search for lower electronic states (85 atoms): 651 s on 16 vCPUs (Intel Xeon).", "RPBE single points on 3 structures in our DFT code, with a search for lower electronic states (85 atoms): 1,264 s on 16 vCPUs (Intel Xeon).", "HSE06-D3(BJ) single points on 3 structures in our DFT code, with a search for lower electronic states (85 atoms): 3,706 s on 16 vCPUs (Intel Xeon).", "r²SCAN+rVV10 force constants by finite differences in our DFT code, 4 runs (72 to 85 atoms): 545 to 7,416 s each on 16 vCPUs (AMD EPYC, Intel Xeon).", "r²SCAN+rVV10 force constants by finite differences in our DFT code (13 atoms): 322 s on 8 vCPUs (Intel Xeon).", "search for the lowest product with the learned potential PET-MAD and D3(BJ) (85 atoms): 226 s on 16 vCPUs (Intel Xeon).", "HSE06-D3(BJ) single point in our DFT code, with a search for lower electronic states (85 atoms): 1,214 s on 16 vCPUs (Intel Xeon).", "a run of our DFT code that needed more memory (85 atoms): 1,281 s on 16 vCPUs (AMD EPYC).", "ωB97M-V single point in our DFT code, with a search for lower electronic states (85 atoms): 87 s on one H100."]}